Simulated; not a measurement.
{"formula": "Ba8As5S", "space_group": "I-4", "property": "electric field gradients and quadrupole couplings", "method": {"name": "r²SCAN+rVV10", "program": "dft", "known_error": "In our tests on 74 crystals, 83 quadrupole couplings of various elements lay typically 10% from the measured ones, and within 25% four times in five, though small ones can be far off."}, "notes": ["The gradients are for atoms at rest. Vzz is the tensor's principal value of largest size. A coupling is the size of eQVzz/h, for the isotope's tabulated quadrupole moment Q (Stone, IAEA, INDC(NDS)-0833, 2021). A site's number counts its element's sites in the structure's order."], "caution": "Some of these results are doubtful; see the notes after them.", "structure": {"cell": {"a": 9.864, "c": 9.862}, "sites": [["Ba", "8g", 0.0694, 0.1835, 0.3041], ["Ba", "8g", 0.07, 0.32, 0.9434], ["As", "2a", 0, 0, 0], ["As", "8g", 0.1261, 0.249, 0.6242], ["S", "2c", 0, 0.5, 0.25]], "relaxed_in": "r²SCAN+rVV10", "starting_structure": "a guess, made by putting other elements into another crystal's structure, and relaxing or resizing it with learned potentials"}, "values": {"sites": {"Ba1": {"Vzz_1e21_V_per_m2": -6.29, "asymmetry": 0.49, "isotope": "137Ba", "quadrupole_coupling_size_MHz": 35.9, "highest_NQR_line_MHz": 18.6}, "Ba2": {"Vzz_1e21_V_per_m2": -6.61, "asymmetry": 0.56, "isotope": "137Ba", "quadrupole_coupling_size_MHz": 37.7, "highest_NQR_line_MHz": 19.8}, "As1": {"Vzz_1e21_V_per_m2": 4.33, "asymmetry": 0.0, "Vzz_axis": "along c", "isotope": "75As", "quadrupole_coupling_size_MHz": 32.6, "highest_NQR_line_MHz": 16.3}, "As2": {"Vzz_1e21_V_per_m2": 2.77, "asymmetry": 0.77, "Vzz_axis": "at right angles to c", "isotope": "75As", "quadrupole_coupling_size_MHz": 20.8, "highest_NQR_line_MHz": 11.4}, "S": {"Vzz_1e21_V_per_m2": 1.7, "asymmetry": 0.0, "isotope": "33S", "quadrupole_coupling_size_MHz": 2.85, "highest_NQR_line_MHz": 1.42}}}, "ground_state": {"method": "r²SCAN+rVV10", "program": "dft", "energy_above_hull_meV_per_atom": 21, "magnetic_order": "none"}, "notes_on_the_results": {"notes": ["At As1, a coarser mesh of k-points changes the gradient by 9%.", "At As2, a coarser mesh of k-points changes the gradient by 5%.", "By Löwdin's projections, As1's p orbital along the axis of Vzz holds 1.29 electrons, and the two across it 1.32 each on average; As2's p orbital along the axis of Vzz holds 1.32 electrons, and the two across it 1.32 each on average. These counts move charge from anions to cations, so they compare only between sites with like neighbours, and to about 0.03 electron. In our tests an imbalance of under 0.2 electron followed the gradient poorly.", "At Ba1, Ba2 and S, a coarser mesh of k-points may change the gradient by up to a quarter, or by 0.04 × 10²¹ V/m² where it is small.", "The remaining notes are on the crystal's structure and ground state.", "The ground state's Fermi level lies about 0.2 eV below a gap of about 1.4 eV, with 1 hole between them for every 14 atoms."]}, "run_times": {"this_property": ["r²SCAN+rVV10 single point with electric field gradients, 2 runs (14 atoms): 25 s (192 k-points) and 46 s (500 k-points) on 16 vCPUs (AMD EPYC).", "r²SCAN+rVV10 single point (14 atoms, 192 k-points): 31 s on 16 vCPUs (AMD EPYC).", "Together these used 27 vCPU-minutes."]}}